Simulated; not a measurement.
{"formula": "HfMnAs2", "space_group": "P-3m1", "property": "magnetic moments under pressure", "method": {"name": "r²SCAN, from cells of slightly less and more volume with the shape and atoms relaxed, at 0 K", "program": "dft", "known_error": "In our tests of r²SCAN on three strongly magnetic metals, the net moment's fall with pressure was within 12% of the measured one in two of them, but three times too small in YFe₂, and in 29 crystals whose d ln m/d ln V was 1 or more, another meta-GGA found no magnetic order in half, and typically differed by a factor of two in the rest."}, "notes": ["The values leave out spin–orbit coupling.", "The remaining notes are on the crystal's structure and ground state.", "r²SCAN can give a metal moments that are too large, or that the real one lacks, and can choose the wrong order."], "values": {"log_moment_slope_with_log_volume": 0.56, "hydrostatic_bulk_modulus_GPa": 91.0}, "structure": {"cell": {"a": 3.758, "c": 12.424}, "sites": [["Hf", "2d", "1/3", "2/3", 0.1263], ["Mn", "2d", "1/3", "2/3", 0.3806], ["As", "1a", 0, 0, 0], ["As", "1b", 0, 0, 0.5], ["As", "2d", "1/3", "2/3", 0.7417]], "relaxed_in": "r²SCAN", "starting_structure": "a calculated one from the Open Quantum Materials Database"}, "ground_state": {"method": "r²SCAN", "program": "dft", "energy_above_hull_meV_per_atom": 31, "magnetic_order": "ferromagnetic"}, "notes_on_the_results": {"notes": ["With 2% less and more volume (steps of 0.02 in ln V), and the shape and atoms relaxed, in the same magnetic order, the pressure changes by +1.89 and −1.75 GPa, which is a bulk modulus of 91.0 GPa. Each 1% of volume changes a by 0.33% and c by 0.34%.", "The integral of the spin density's size, which is 1.13 μB per atom, changes by −1.17% when squeezed and by +1.09% when stretched, so d ln m/d ln V is 0.56. The net moment changes by −0.039 and +0.034 μB per formula unit.", "The remaining notes are on the crystal's structure and ground state.", "The crystal lies 31 meV per atom above another structure of this formula, one from our own calculations in space group P-3m1 too but with its atoms arranged differently."]}, "run_times": {"this_property": ["r²SCAN relaxation in a fixed cell, 5 runs (8 atoms, 676 k-points, spin-polarised): from 26 s (3 steps) to 49 s (4 steps) on 16 vCPUs (Intel Xeon), summing to 2.8 min."]}}